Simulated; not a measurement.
{"defect": "Hf in place of Al", "place": "5.1 Å into the amorphous Al₂O₃ from interface 1, amorphous HfO₂ under amorphous Al₂O₃", "stack": "amorphous HfO₂ on amorphous Al₂O₃", "series": ["Hf on the Al site of amorphous Al₂O₃ in a stack of amorphous HfO₂ on amorphous Al₂O₃, by its depth at interface 1, amorphous HfO₂ under amorphous Al₂O₃"], "model": "The clean cell has 250 atoms and is 11.0 × 11.0 Å in the plane. It repeats 12 Å of amorphous HfO₂ and 11 Å of amorphous Al₂O₃, with no vacuum. The periodic stack has 12 Å of amorphous HfO₂ and 11 Å of amorphous Al₂O₃, with two abrupt interfaces and no hydrogen. Both glasses were melted and quenched together, with walls to keep their cations from mixing, on the learned potential NEP89, and then annealed on the learned potential PET-MAD, while a restraint kept the layers from polarising along the normal. This one was chosen from 8 that r²SCAN relaxed, by their energies, gaps, built-in fields and odd coordinations. r²SCAN aged it by keeping whichever of 210 local disturbances lowered it, and relaxed its atoms and its period at a fixed area. It is one model of many possible local structures.", "method": "Plane-wave PAW DFT in our DFT code, with waves that fade out about a cutoff of 510 eV and end at 561, the one k-point (¼, ¼, ¼) and 0.01 eV of Gaussian smearing. The meta-GGA r²SCAN and the screened hybrid HSE06 each relaxed all the atoms, at a fixed lattice. The learned potential PET-MAD, which knows no charge, relaxed 42 starts near this site and proposed 8 forms. Rough neutral single points, and then the relaxed states' orbitals, suggested which charges could be stable with the Fermi level between about -0.2 and 5.7 eV on HSE06's scale below. No charge past ±4 was tried, nor past ±2 in a cell that differs from the clean one only by an O atom or an added H. r²SCAN relaxed the likeliest forms, and some that were built by rule, with the charge +1 or 0. In each charge that it held, it also relaxed any new form among the lowest two that another learned potential found from those forms and 32 or more distortions. That search had two rounds, whose starts and forms are counted together, repeats included. The second had more and other distortions, and handed up to twice as many forms to r²SCAN. HSE06 relaxed the lowest of them and further starts, with the charge +1 or 0. Each charge's lowest state was then solved again, in every functional, with a free spin and a search for lower electronic states. A charge counts only if it stays at the defect. Its periodic images are removed by this study's own solution of Komsa and Pasquarello's model, with a Gaussian charge and a fitted dipole between layers of calculated permittivity, lined up at the far atoms. As a check, HSE06 relaxed each state again in a cell of twice the area, without that search. A layer's band edges are calculated apart, in the same functional on a k-mesh, and lined up by the potential at its inner atoms. They are the bulk material's, and lack a thin layer's confinement, though a monolayer's are those of the lone sheet. A crystal's have r²SCAN's shift from spin–orbit coupling, which nothing else has, and a glass's lie in the tails of its bands. No energy has vibrations or temperature.", "known_errors": "Against 10 measured levels of dangling bonds at Si and SiC under SiO₂, HSE06 was 0.58 eV off on average (28% of the gap). That failed our check, as it did no better between like cases than predicting no change. On Si its +1/0 levels were on average 0.31 eV too low (28%), and its 0/−1 levels 0.13 eV too high (12%). On SiC those of a C adatom over a second-layer C, which may not be the measured centre, were 2.01 eV too high (62%). Against 46 measured levels of main-group defects in bulk crystals, placed in the middle of such stacks' channels, HSE06 gave a value for 43, and was 0.13 eV off on average (7% of the gap). That missed our marks, but beat predicting no change between like cases. Against 24 measured levels of transition metals placed likewise, HSE06 was 0.18 eV off on average (13% of the gap). That passed our check. Against 9 measured levels in insulators, which are less surely assigned, HSE06 gave a value for 7, and was 0.54 eV off on average (8% of the insulator's calculated gap), mostly too low. That missed our marks, but beat predicting no change between like cases. Against 36 measured valence offsets at insulators, HSE06 was 0.73 eV off on average (36% of their size), mostly too low. That missed our marks, but beat predicting no change between like cases. HSE06's isotropic hyperfine couplings were a median of 22% from 9 measured ones. That missed our marks, but beat predicting no change between like cases. This stack's HSE06 barrier for electrons from amorphous HfO₂ into amorphous Al₂O₃, as a mean over its interfaces, is 0.35 eV (126%) under the difference of their measured barriers on Si, and has the opposite sign, so which side's band edge is the higher is probably wrong here. A 4×4 k-mesh moved r²SCAN's formation energies of seven defects by up to 0.03 eV (about 1%) in a stack on Si that is 12 Å wide, and a Si vacancy's by 0.18 eV (about 5%) in one of 11 Å. The search for forms had one round unless the method says two, and it can miss a lower one, above all in a glass. After one round, a harder search put some charge over 0.1 eV lower in r²SCAN in 18 of 70 random defects, by 0.55 eV on average (19% of those formation energies) and up to 1.3. After two, a third round did so in 8 of 50 others, by 0.47 eV on average (23% of those formation energies) and up to 1.0. A state with fewer than two unpaired electrons had our DFT code's light search for lower electronic states, and its standard one lowered none of 180 such states. In 139 defects, VASP's r²SCAN levels on the same structures differed by 0.02 eV on average (0.8% of the first layer's HSE06 gap).", "notes": ["None of the other charges that were tried gave HSE06 a deep level in that range. This cell can't show a shallow level.", "In HSE06 the conduction band of amorphous Al₂O₃ reaches into the gap of amorphous HfO₂, to 5.48 eV, so a level or a Fermi level over that lies in that band."], "conventions": "Edges, levels and orbitals count from each functional's own valence edge of amorphous HfO₂, where that layer comes nearest to the defect. A formation energy has the Fermi level there, and exchanges atoms with hcp Hf and fcc Al. A solid element has its r²SCAN structure, a dense k-mesh, and no spin unless it's Cr, Mn, Fe, Co or Ni. A hybrid's energy for a metal is a doubtful zero, as the program often warned there of an unstable state, and its search lowered Co and Ni by 0.1 to 0.3 eV an atom. Atoms keep their numbers in the clean stack. The near atoms' places count from the defect's centre, with z across the layers. Each is at its periodic image nearest that, so a bond may cross the cell's edge. An IAO charge is an atom's charge in our DFT code's intrinsic atomic orbitals.", "the_site_in_the_clean_stack_in_HSE06": {"atoms": [{"atom": "Al146", "bonds_angstrom": ["O 1.744", "O 1.834", "O 1.838", "O 1.848", "O 2.066"], "iao_charge": 1.33}]}, "band_edges_eV": {"HSE06": {"amorphous HfO₂": {"valence": 0.0, "conduction": 5.55}, "amorphous Al₂O₃": {"valence": 0.04, "conduction": 5.48}}, "HISS": {"amorphous HfO₂": {"valence": 0.0, "conduction": 6.36}, "amorphous Al₂O₃": {"valence": -0.04, "conduction": 6.47}}, "TASK": {"amorphous HfO₂": {"valence": 0.0, "conduction": 5.32}, "amorphous Al₂O₃": {"valence": 0.11, "conduction": 6.23}}, "r²SCAN": {"amorphous HfO₂": {"valence": 0.0, "conduction": 4.44}, "amorphous Al₂O₃": {"valence": 0.11, "conduction": 4.48}}}, "lowest held charges as the Fermi level rises through the gap of amorphous HfO₂": {"HSE06": ["+1"], "HISS": ["+1"], "TASK": ["+1"], "r²SCAN": ["+1"]}, "charge_states": [{"charge": "+1", "formation_energy_eV": {"HSE06": -4.57, "HISS": -5.25, "r²SCAN": -3.62}, "in_HSE06": {"net_spin_moment_mu_B": 0, "atoms": [{"atom": "Hf251", "bonds_angstrom": {"O115": 1.912, "O185": 2.033, "O218": 2.065, "O211": 2.093, "O96": 2.161, "O119": 2.252}, "iao_charge": 1.66}, {"atom": "Hf11", "bonds_angstrom": {"O105": 2.038, "O49": 2.071, "O79": 2.076, "O92": 2.181, "O61": 2.234, "O236": 2.266}, "iao_charge": 1.72, "iao_charge_in_the_clean_stack": 1.72}, {"atom": "O113", "bonds_angstrom": {"Al121": 1.786, "Al122": 1.981, "Hf18": 2.027}, "bond_angles_degrees": [98.0, 107.0, 130.1], "iao_charge": -0.86, "iao_charge_in_the_clean_stack": -0.84}], "new_bonds_angstrom": {"O96–Hf251": 2.16, "O113–Al122": 1.98, "O115–Hf251": 1.91, "O119–Hf251": 2.25, "O185–Hf251": 2.03, "O211–Hf251": 2.09, "O218–Hf251": 2.06}, "broken_bonds_angstrom": {"Hf11–O113": 3.35}, "largest_move_of_a_host_atom_angstrom": {"within 5 Å": 0.56, "beyond": 0.68}, "included_correction_for_periodic_images_eV": 0.1, "near_atoms_angstrom": {"Hf251": [0.0, 0.0, 0.0], "O115": [0.91, 1.68, 0.12], "O185": [-1.56, -0.07, 1.3], "O218": [-1.47, 0.65, -1.29], "O211": [1.38, -0.7, 1.41], "O96": [0.83, -0.48, -1.94], "O119": [0.21, -2.23, -0.27], "Al153": [1.43, -2.39, 0.96], "Al172": [-0.86, -0.02, -2.85], "O76": [-1.88, 2.41, 0.74], "Al152": [0.57, -2.44, -2.01], "Al139": [-1.72, 1.42, 2.31], "Al164": [-2.35, -1.53, 1.76], "Al169": [-2.26, 2.23, -0.97], "Al162": [2.52, -0.29, -2.42], "Al126": [2.84, 0.03, 2.06], "O186": [-2.75, -2.21, 0.15], "Al122": [2.95, -1.6, 4.59], "O113": [2.88, -2.48, 6.36], "O236": [0.1, -2.28, 7.7], "Al121": [3.34, -4.18, 6.12], "O49": [-0.66, -4.62, 6.93], "Hf18": [3.78, -1.02, 7.44], "Hf11": [0.87, -4.33, 8.31], "O105": [0.7, 4.64, 8.29], "O61": [3.02, -4.69, 7.84], "O79": [-0.54, -3.77, 9.73], "O92": [2.17, -3.59, 9.89]}}, "change of HSE06's formation energy in a cell of twice the area, eV": -0.01}], "to_add_to_HSE06's_formation_energies_eV": {"with Hf from amorphous HfO₂ that is in equilibrium with the element O": 10.39, "with Al from amorphous Al₂O₃ that is in equilibrium with the element O": -7.49}, "charges_tried_and_not_held": {"HSE06": {"0": "an electron lay in the stack's own empty states, wholly or in part"}, "r²SCAN": {"0": "an electron lay in the stack's own empty states, wholly or in part"}}, "agreement_of_the_functionals": {"formation_energies_of_one_sign": "1 of 1"}, "run_times": ["r²SCAN relaxation in our DFT code, 6 runs (250 atoms): 68 to 1,526 s each on 16 vCPUs (AMD EPYC, AMD EPYC 9755, Intel Xeon).", "search of the defect's forms with the learned potential PET-MAD, 2 runs (250 atoms): 166 to 190 s each on 16 vCPUs (AMD EPYC, Intel Xeon).", "r²SCAN single point with a search for lower states in our DFT code, 2 runs (250 atoms): 207 to 233 s each on 16 vCPUs (AMD EPYC).", "r²SCAN rough single points on the proposed forms in our DFT code, 2 runs (250 atoms): 161 to 296 s each on 16 vCPUs (AMD EPYC, Intel Xeon).", "relaxations with a learned potential, and not DFT, 2 runs (250 atoms): 7 to 13 s each on one shared H100.", "HSE06 relaxation in our DFT code (250 atoms): 497 s on 16 vCPUs (AMD EPYC).", "HSE06 single point with a search for lower states in our DFT code (250 atoms): 50 s on one H200.", "HSE06 relaxation in our DFT code, 3 runs (250 to 500 atoms): 24 to 76 s each on one H100.", "HSE06 single point with a search for lower states in our DFT code (250 atoms): 49 s on one H100.", "HISS single point with a search for lower states in our DFT code (250 atoms): 65 s on one H100.", "HISS single point with a search for lower states in our DFT code (250 atoms): 88 s on one H200.", "TASK single point with a search for lower states in our DFT code (250 atoms): 17 s on one H100.", "TASK single point with a search for lower states in our DFT code (250 atoms): 205 s on 16 vCPUs (AMD EPYC).", "HSE06 relaxation in our DFT code (500 atoms): 27 s on one H200."]}